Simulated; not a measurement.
{"formula": "CaY2O4", "space_group": "Fd-3m", "property": "refractive index and optical absorption", "method": {"name": "r²SCAN by independent particles, moved to HSE06's gap, without excitons, local fields, phonons or spin–orbit coupling", "program": "dft", "known_error": "In our tests on 54 crystals with direct gaps over 1.2 eV, it missed the refractive index measured below the gap by 3% on average, while Abbe numbers were about a quarter too high, and absorption near the edge was often only half the measured."}, "notes": ["The remaining notes are on the crystal's structure and ground state.", "The gap in r²SCAN is typically 20 to 30% too narrow, by our tests."], "values": {"refractive_index_at_long_wavelengths": 1.83, "electronic_permittivity": 3.34, "refractive_index_at_589_nm": 1.85, "abbe_number": 42, "onset_of_direct_absorption_at_1_per_μm_eV": 5.98, "onset_above_band_gap_eV": 0.18, "onset_of_direct_absorption_at_10_per_μm_eV": 6.15, "direct_absorption_at_589_nm_per_μm": 0, "efficiency_of_an_ideal_solar_cell_0.5_μm_thick_by_direct_absorption_percent": 0.0}, "structure": {"origin_choice": 2, "cell": {"a": 9.6}, "sites": [["Ca", "8a", 0.125, 0.125, 0.125], ["Y", "16d", 0.5, 0.5, 0.5], ["O", "32e", 0.263, 0.263, 0.263]], "relaxed_in": "r²SCAN", "starting_structure": "a calculated one from the Materials Project"}, "ground_state": {"method": "r²SCAN", "program": "dft", "energy_above_hull_meV_per_atom": 57, "magnetic_order": "none"}, "notes_on_the_results": {"notes": ["Every transition is moved up by 1.00 eV, which makes the least direct gap 5.92 eV, as in HSE06. The band gap in HSE06 is 5.80 eV, and without phonons nothing is absorbed between the two.", "The transition across r²SCAN's least direct gap, at Γ, is weak: its Kane energy 2|p|²/m is 0.23 eV, as a mean over polarisations. Several states lie at each end, and the Kane energy is summed over those at one end. The first transition at that point whose mean Kane energy is 1 eV or more lies 0.06 eV higher.", "Up to 13 eV, the mean ε₂, smoothed, has 5 peaks, of which the lowest in energy and the most prominent are 2.9 at 6.9 eV, 4.7 at 9.4 eV, 4.5 at 10.1 eV and 5.3 at 12.5 eV.", "The onsets share the error of HSE06's gap. In our tests on crystals other than halides to which it gave 4 to 6 eV, HSE06 missed 14 measured band gaps by 0.4 eV on average, nearly always too narrow, and 28 edges of absorption by as much, either way."]}, "run_times": {"this_property": ["HSE06 single point with band energies (14 atoms, 3×3×3 k-mesh, bands at 2 k-points): 13 s on 16 vCPUs (AMD EPYC).", "r²SCAN single point with independent-particle optics, 2 runs (14 atoms, 4×4×4 k-mesh): 6 s (1 k-point for the optics, 59 empty bands) and 40 s (76 empty bands) on 4 vCPUs (AMD EPYC).", "Together these used 6.5 vCPU-minutes."]}}